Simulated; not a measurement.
{"formula": "FeVO4", "space_group": "P-1", "property": "altermagnetism and spin splitting", "method": {"name": "r²SCAN+U+rVV10 (U = 2.5 eV on Fe and 1 eV on V)", "program": "dft", "known_error": "Its classing of a given order agreed with a second analysis for all 137 antiferromagnets in our tests, so it is as sure as the calculated order and structure."}, "notes": ["These values belong to the calculated collinear order, which may well not be the real one, and another order would have others.", "In the calculated order, spins are opposed in all of the Fe–Fe pairs at 3.08 Å and in none at 3.11 Å. The real crystal's pattern can be another.", "The remaining notes are on the crystal's structure and ground state.", "In our tests on oxides, the gap in r²SCAN with a U missed measured ones by 0.5 eV on average, and was about as often too wide as too narrow.", "r²SCAN+U+rVV10 can choose the wrong magnetic order, or give one to a crystal that really has none."], "caution": "The crystal's structure or ground state is in some doubt; see the notes after the results.", "structure": {"cell": {"a": 4.884, "b": 5.132, "c": 5.929, "alpha": 89.75, "beta": 72.55, "gamma": 80.79}, "sites": [["Fe", "2i", 0.0142, 0.2467, 0.3507], ["V", "2i", 0.3624, 0.1918, 0.7758], ["O", "2i", 0.2119, 0.3873, 0.5825], ["O", "2i", 0.238, 0.9065, 0.7982], ["O", "2i", 0.256, 0.8884, 0.3458], ["O", "2i", 0.265, 0.334, 0.0499]], "relaxed_in": "r²SCAN+U+rVV10 (U = 2.5 eV on Fe and 1 eV on V)", "starting_structure": "a calculated one from the Alexandria database"}, "values": {"is_altermagnet": false, "largest_spin_moment_within_a_sphere_μB": 3.95}, "ground_state": {"method": "r²SCAN+U+rVV10", "program": "dft", "energy_above_hull_meV_per_atom": 6, "magnetic_order": "antiferromagnetic"}, "notes_on_the_results": {"notes": ["It isn't an altermagnet, since a translation takes one spin's atoms to the other's, which makes the two spins' bands the same at every k-point. None of the orders that were searched is one.", "The remaining notes are on the crystal's structure and ground state.", "The crystal's relaxation began in space group P2_1/c with 24 atoms in the primitive cell, and didn't keep that symmetry.", "The crystal's strongest bonds, judged by their lengths, formed layers before its relaxation, and now form a three-dimensional network.", "The crystal lies 6 meV per atom above another structure of this formula, a measured one (COD 1544379) in space group Cmcm."]}}